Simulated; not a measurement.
{"step": "Ru(Me-amd)2(CO)* → Ru(Me-amd)2* + CO*", "abbreviations": {"Me-amd": "N,N'-dimethylacetamidinate, C4H9N2"}, "face": "RuAl(110)", "about": "Part of a network of reactions for the thermal atomic layer deposition of RuAl on itself. The slab was cut from the crystal at rev-vdW-DF2's lattice (a = 2.993 Å), and is 6.3 Å thick, with its lowest 50% of atoms held and Al and Ru outermost. In rev-vdW-DF2 its surface energy is 42% above that of the lowest face that was tried, (100), at chemical potentials midway between those of the film's equilibria with its two neighbouring solids. In rev-vdW-DF2's tests of this slab with Cl, CO and an adatom, a finer k-mesh than the energies' moved an energy of adsorption by up to 0.007 eV (0.4%), a wider cell (where the site was the same) by 0.01 eV (0.6%), and more held layers by 0.05 eV (2.7%), where the percentages are of those energies' mean size. The clean slab has no moment in rev-vdW-DF2, but r²SCAN+rVV10 has a magnetic state that is 1 meV an atom lower, which isn't used.", "method": "Plane-wave PAW DFT in our DFT code. rev-vdW-DF2 made the structures and vibrations, from starts that learned potentials proposed, and r²SCAN+rVV10, optB88-vdW and RPBE are single points on those structures. optB88-vdW is close kin to rev-vdW-DF2, so their agreement shows little, and RPBE has no dispersion, so it binds large fragments too weakly. A star marks what is adsorbed. Each fragment is alone in its cell on a clean face, where a film that grows is crowded and rough. Energies are electronic, with no zero-point energy unless they say so. The slab is Al56Ru56, with its lowest 56 atoms held, in a cell of 1.77 nm² by 25 Å, with a dipole correction. Its k-mesh is 2×2 shifted for structures and 3×3 shifted for energies, which are extrapolated from a Gaussian smearing of 0.2 eV. Each energy had a search for lower electronic states. rev-vdW-DF2's also tested for a magnet, and the other methods have spin only where it found one. Wavenumbers are with the slab held still, so by the reduced mass the stretch of a bond to one of its atoms is too low, by up to about half where that atom is much the lighter. Reactants and products are each at their lowest found, and apart, from runs that aren't among those timed here. Atoms count as bonded within 1.22 times the sum of their covalent radii plus 0.1 Å, and hollows of different stacking aren't told apart.", "search": "The learned potential PET-MAD began 18 scans and 40 guesses with the bonds half made, and refined the lowest, which it also tried at 24 other places. Another learned potential climbed from 32 copies of the lowest tops. DFT tried 1 of the lowest paths, and a lower one may exist. Moves between sites and conformers are taken to be faster than the step. One calculator jumped between all these structures, which is the likely cause of any warning on its trajectory's energy.", "known_errors": ["Against 15 barriers of small molecules on Ru, Rh, Ir and NiAl, derived from measurements (three are those of functionals that match molecular beams, one of them RPBE), the mean absolute error was 0.41 eV (46% of the mean size) in rev-vdW-DF2, 0.50 (55%) in r²SCAN+rVV10, 0.35 (39%) in optB88-vdW and 0.16 (18%) in RPBE. On average rev-vdW-DF2 put the 7 from the gas 0.56 eV (77%) too low, the 5 splittings on the surface 0.29 eV (31%) too low and the 3 recombinations 0.28 eV (22%) too high. In rev-vdW-DF2, 29 differences between them of over 0.2 eV (0.87 on average) were 58% off, and 86% had the right sign. So rev-vdW-DF2 missed our pass mark (0.2 eV and 25%, with differences under 50% off and 85% right in sign). RPBE met it. Trends between faces are barely tested. No measured case had a halogen, a precursor or a large ligand, or was on Mo or a silicide.", "In all 26 whole reactions that were checked against tabulated enthalpies (of metal halides, carbonyls and RuO₄), all four methods put the way from the gaseous precursor to the film too far uphill, by a mean 1.6 to 1.9 eV a molecule (47% to 57% of the mean size). Their spread doesn't show this error, and how it's shared among the steps is unknown.", "A random 162 steps were searched again on PET-MAD alone, about three times as hard and from another seed. In rev-vdW-DF2 its top was over 0.1 eV lower (about 14% of a typical barrier) in 24, and that much higher in 11. Only 10 of the lower ones were converged saddles that lead to the products, and those were at most 0.5 eV lower.", "As a test of the program alone, VASP made r²SCAN+rVV10 single points on the same structures for 1099 steps of smaller fragments without spin. Its barriers differed from our DFT code's by a mean 0.004 eV (0.6% of their mean size), and by at most 0.03."], "outcome": "The top is a saddle that was converged on DFT's forces, with a negative curvature along its mode. DFT relaxations from its two sides gave the structures before and after it. Those could stop at 0.05 eV/Å, so either may be a shelf and no true minimum.", "top_above_the_reactants_eV": {"rev-vdW-DF2": 0.16, "r²SCAN+rVV10": 0.17, "optB88-vdW": 0.09, "RPBE": -0.16, "range": "0.33 eV, 228% of their mean size (0.08 eV without RPBE)"}, "reaction_energy_eV": {"rev-vdW-DF2": -0.77, "r²SCAN+rVV10": -0.74, "optB88-vdW": -0.73, "RPBE": -1.15, "range": "0.42 eV, 50% of their mean size (0.04 eV without RPBE)", "signs": "agree"}, "rates": {"about": "By transition-state theory, at kT/h over the highest in free energy of the top and the two sides, with no tunnelling, diffusion or count of equivalent paths. Where two fragments meet, a constant is per site, and is to be multiplied by both coverages. The adsorbate's atoms vibrate harmonically on a rigid slab, with imaginary modes and those under 50 cm⁻¹ raised to that, which understates the entropy of what is loosely bound.", "°C": [200, 300, 400], "forward": {"rev-vdW-DF2_zero_point_change_to_the_top_eV": -0.01, "rev-vdW-DF2_prefactor_over_the_top_at_300_°C_per_s": "2.4e+13", "log10_rate_constant_per_s": {"rev-vdW-DF2": [11.8, 12.1, 12.3], "r²SCAN+rVV10": [11.6, 11.9, 12.2], "optB88-vdW": [12.5, 12.7, 12.8], "RPBE": [13.0, 13.1, 13.1], "range": [1.4, 1.2, 0.9], "range_without_RPBE": [0.9, 0.8, 0.6]}}, "backward": {"rev-vdW-DF2_zero_point_change_to_the_top_eV": 0.01, "rev-vdW-DF2_prefactor_over_the_top_at_300_°C_per_s": "1.7e+12", "log10_rate_constant_per_s": {"rev-vdW-DF2": [2.2, 4.0, 5.2], "r²SCAN+rVV10": [2.4, 4.1, 5.3], "optB88-vdW": [3.4, 4.9, 6.0], "RPBE": [-0.6, 1.6, 3.2], "range": [4.0, 3.3, 2.8], "range_without_RPBE": [1.2, 0.9, 0.8]}}}, "in_rev-vdW-DF2": {"apart": {"Ru(Me-amd)2(CO)*": "Ru to 1 Al and 2 Ru; N to 1 Ru (×3); C to 1 Ru (×3); N to 1 Al and 1 Ru", "Ru(Me-amd)2*": "Ru to 1 Al and 4 Ru; N to 1 Ru (×4); C to 1 Ru (×2)", "CO*": "C to 1 Ru"}, "along_the_path": {"before": {"eV_against_the_top_on_the_structures_mesh": -0.06, "parting_Ru1–C32_Å": 2.03, "bonded": "Ru to 1 Al and 2 Ru; N to 1 Ru (×4); C to 1 Ru (×2)"}, "top": {"eV_against_the_top_on_the_structures_mesh": 0.0, "parting_Ru1–C32_Å": 2.43, "bonded": "Ru to 1 Al and 3 Ru; N to 1 Ru (×4); C to 1 Ru (×2)"}, "after": {"eV_against_the_top_on_the_structures_mesh": -0.08, "parting_Ru1–C32_Å": 3.61, "bonded": "Ru to 2 Al and 2 Ru; N to 1 Ru (×4); C to 1 Ru (×2)"}}, "at_the_top": {"bonds_to_the_slab_Å": {"Ru1–Al(s)": [2.3], "Ru1–Ru(s)": [2.78, 2.99, 3.13], "N6–Ru(s)": [2.14], "N12–Ru(s)": [2.1], "N21–Ru(s)": [2.11], "C22–Ru(s)": [2.2], "N27–Ru(s)": [2.13], "C32–Ru(s)": [1.9]}, "own_bonds_Å": {"C2–N6": 1.48, "N6–C7": 1.3, "C7–C8": 1.51, "Ru1–N12": 2.17, "C7–N12": 1.42, "N12–C13": 1.5, "Ru1–N21": 2.1, "C17–N21": 1.46, "N21–C22": 1.4, "C22–C23": 1.51, "Ru1–N27": 2.17, "C22–N27": 1.46, "N27–C28": 1.48, "Ru1–C32": 2.43, "C32–O33": 1.19}, "bader_charge_e": -1.33, "bader_charges_e": {"Ru1": 0.18, "C2": 0.29, "N6": -1.1, "C7": 0.94, "C8": 0.02, "N12": -0.97, "C13": 0.27, "C17": 0.34, "N21": -1.03, "C22": 0.55, "C23": 0.01, "N27": -0.97, "C28": 0.31, "C32": 0.67, "O33": -1.13}, "work_function_eV": {"clean": 4.91, "with_it": 3.84}, "d_band_centre_of_the_bonded_atoms_when_clean_eV": -0.83, "largest_move_of_a_slab_atom_Å": 0.36, "wavenumbers_cm-1": "28 66 76 95 100 115 123 135 159 171 175 182 191 213 225 241 252 253 258 265 273 274 288 290 301 324 344 350 366 395 405 416 434 443 498 528 549 576 596 626 733 796 871 925 968 995 1000 1009 1042 1069 1071 1078 1081 1088 1092 1093 1115 1121 1183 1225 1286 1345 1349 1373 1382 1387 1389 1404 1409 1411 1416 1421 1425 1427 1434 1437 1441 1448 1460 1533 1774 2890 2900 2910 2913 2914 2942 2963 2978 2980 2982 2984 3005 3014 3018 3024 3042 3050 3069", "structure_Å": "Ru1 0.00 0.00 1.88; C2 3.19 3.88 3.03; H3 3.94 3.10 3.23; H4 2.84 4.30 3.98; H5 3.68 4.67 2.45; N6 2.08 3.35 2.22; C7 1.19 2.63 2.86; C8 1.32 2.34 4.33; H9 2.37 2.14 4.61; H10 0.98 3.19 4.94; H11 0.72 1.46 4.60; N12 0.02 2.14 2.22; C13 -1.14 2.62 3.04; H14 -1.18 2.15 4.03; H15 -1.08 3.72 3.16; H16 -2.07 2.38 2.52; C17 3.00 -0.33 3.17; H18 2.68 -0.33 4.23; H19 3.88 -0.98 3.06; H20 3.31 0.68 2.87; N21 1.90 -0.76 2.31; C22 1.53 -2.11 2.22; C23 2.21 -3.16 3.06; H24 1.97 -3.02 4.13; H25 3.30 -3.14 2.94; H26 1.87 -4.17 2.78; N27 0.08 -2.16 2.06; C28 -0.67 -2.76 3.18; H29 -0.44 -2.25 4.14; H30 -0.45 -3.83 3.28; H31 -1.74 -2.65 2.98; C32 -2.42 0.01 2.06; O33 -2.64 -0.18 3.21; Al(s) -0.25 -0.43 -0.36; Ru(s) -0.20 2.15 0.13; Ru(s) 2.17 -1.30 0.28; Ru(s) -2.61 0.39 0.21; Ru(s) 2.19 3.81 0.13; Ru(s) -0.21 -2.96 0.11"}}, "notes": ["Whatever has over nine atoms other than H is in a wider cell than the rest. Each energy is taken against its own cell's clean slab.", "In RPBE the top lies below the reactants or the products, so the barrier is only the rise to the higher of those."], "doubts": ["Some of these results are doubtful; see the notes after them."], "notes_on_the_results": {"doubts": ["On a rigid slab the saddle has no imaginary mode, so its lowest one is left out of the rates."]}, "run_times": ["a search for a fragment's poses with the learned potential PET-MAD (145 atoms): 2,024 s on 16 vCPUs (Intel Xeon).", "a search for a step's saddles with the learned potential PET-MAD (145 atoms): 2,530 s on 16 vCPUs (AMD EPYC).", "rev-vdW-DF2 search for a saddle and its ends in our DFT code, with the learned potential PET-MAD choosing the steps (145 atoms): 1,444 s on 16 vCPUs (Intel Xeon).", "rev-vdW-DF2 relaxation of a slab in our DFT code (112 atoms): 59 s on 16 vCPUs (Intel Xeon).", "rev-vdW-DF2 single point on a slab in our DFT code, with a search for lower electronic states, 3 runs (112 to 145 atoms): 43 to 1,091 s each on 16 vCPUs (AMD EPYC, Intel Xeon).", "r²SCAN+rVV10 single point on a slab in our DFT code, with a search for lower electronic states, 2 runs (112 to 145 atoms): 177 to 359 s each on 16 vCPUs (AMD EPYC).", "optB88-vdW single point on a slab in our DFT code, with a search for lower electronic states, 2 runs (112 to 145 atoms): 97 to 302 s each on 16 vCPUs (AMD EPYC, Intel Xeon).", "RPBE single point on a slab in our DFT code, with a search for lower electronic states, 2 runs (112 to 145 atoms): 69 to 172 s each on 16 vCPUs (AMD EPYC, Intel Xeon).", "searches for saddles and their ends with a learned potential, and not DFT (145 atoms): 42 s on one shared H100.", "rev-vdW-DF2 force constants of an adsorbate by finite differences in our DFT code, 6 runs (145 atoms): 1,431 to 1,861 s each on 16 vCPUs (Intel Xeon)."]}